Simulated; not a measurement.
{"formula": "Y4Ni6Al23", "space_group": "C2/m", "property": "Bader charges", "method": {"name": "r²SCAN, with Bader's analysis of the density", "program": "our DFT code", "known_error": "In our tests on over 100 crystals, our DFT code's and VASP's mean charges of an element differed by 0.01 e in the median, and by about 0.3 e at most, in perchlorates, where our DFT code's match a calculation with all the electrons."}, "notes": ["Sites are numbered by element in the order of the structure's list, and are given only where an element's atoms differ by 0.05 e or more.", "A Bader charge is not an oxidation state: in a salt it's usually smaller, and in an alloy it also counts how the atoms share the space.", "Our own script averages the atoms' charges, and gives any maximum of the density on a bond between two like atoms of a non-metal or metalloid to those atoms.", "Electrons between the atoms, as in an electride, count as an atom's unless the density has a maximum there."], "structure": {"cell": {"a": 15.768, "b": 4.051, "c": 18.181, "beta": 112.92}, "sites": [["Y", "4i", 0.2646, 0, 0.7181], ["Y", "4i", 0.4275, 0, 0.0936], ["Ni", "4i", 0.0074, 0, 0.6367], ["Ni", "4i", 0.2269, 0, 0.8988], ["Ni", "4i", 0.3109, 0, 0.4322], ["Al", "2a", 0, 0, 0], ["Al", "4i", 0.0807, 0, 0.1869], ["Al", "4i", 0.09, 0, 0.551], ["Al", "4i", 0.0907, 0, 0.7801], ["Al", "4i", 0.1448, 0, 0.3579], ["Al", "4i", 0.2017, 0, 0.0208], ["Al", "4i", 0.255, 0, 0.546], ["Al", "4i", 0.2753, 0, 0.1756], ["Al", "4i", 0.3769, 0, 0.9047], ["Al", "4i", 0.391, 0, 0.3376], ["Al", "4i", 0.4321, 0, 0.5599], ["Al", "4i", 0.4677, 0, 0.7179]], "relaxed_in": "r²SCAN", "starting_structure": "a calculated one from the Materials Project"}, "values": {"mean_charges_e": {"Y": 1.48, "Ni": -3.84, "Al": 0.75}, "charges_of_unlike_sites_e": {"Ni1": -3.61, "Ni2": -3.79, "Ni3": -4.13, "Al1": -0.51, "Al2": -0.4, "Al3": 1.4, "Al4": 0.89, "Al5": 0.73, "Al6": 1.12, "Al7": 1.46, "Al8": 0.65, "Al9": 0.26, "Al10": 1.04, "Al11": 1.4, "Al12": 0.28}, "mean_basin_volumes_Å3": {"Y": 15.7, "Ni": 28.4, "Al": 13.1}}, "ground_state": {"method": "r²SCAN", "program": "our DFT code", "energy_above_hull_meV_per_atom": 4, "magnetic_order": "none"}, "run_times": {"this_property": ["Our DFT code, r²SCAN single point with Bader charges (33 atoms, 225 k-points): 65 s on 16 vCPUs (AMD EPYC)."]}}